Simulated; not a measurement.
{"formula": "Ti4VN", "space_group": "Cmc2_1", "property": "magnetocrystalline anisotropy and orbital moments", "method": {"name": "r²SCAN with spin–orbit coupling, in the projected form, by second variation, summed by tetrahedra, without the spins' canting", "program": "dft", "known_error": "On 20 ferromagnetic metals in our tests, given their measured structures and orders, it had the measured easy direction for 16 and the anisotropy constant within a factor of two for 10, but another order can reverse its sign. r²SCAN has no unique form for spins that can tilt. On 60 random magnets with small cells, in the DFT code but with smearing, older PAW data and coarser k-meshes, the spin–orbit part in its multicollinear form, which we trust less, differed from the projected form's by a median of 21%, and had the other sign for 6."}, "notes": ["The anisotropy is for 0 K, and includes the dipolar energy. We haven't tested the orbital moments against measurements.", "An element's sites are numbered as they come in the structure.", "The remaining notes are on the crystal's structure and ground state.", "r²SCAN can give a metal moments that are too large, or that the real one lacks, and can choose the wrong order."], "structure": {"cell": {"a": 4.263, "b": 14.342, "c": 5.74}, "sites": [["Ti", "4a", 0, 0.0173, 0], ["Ti", "4a", 0, 0.1792, 0.4191], ["Ti", "4a", 0, 0.2085, 0.9283], ["Ti", "4a", 0, 0.4038, 0.2056], ["V", "4a", 0, 0.3854, 0.6996], ["N", "4a", 0, 0.0986, 0.7038]], "relaxed_in": "r²SCAN", "starting_structure": "a calculated one from the Alexandria database"}, "values": {"anisotropy_constant_MJ_per_m3": 0.035, "anisotropy_energy_meV_per_magnetic_atom": 0.019, "easy_axis": "c", "hard_axis": "b", "direction_is_clear_of_the_k_point_error": true, "spin_magnetisation_T": 0.14, "orbital_moments_μB": {"spins along c": {"Ti1": -0.001, "Ti2": -0.001, "Ti3": -0.006, "Ti4": -0.001, "V": -0.024}, "spins along a": {"Ti1": -0.004, "Ti2": -0.003, "Ti3": -0.007, "Ti4": 0.003, "V": -0.024}}}, "ground_state": {"method": "r²SCAN", "program": "dft", "energy_above_hull_meV_per_atom": 79, "magnetic_order": "ferromagnetic"}, "notes_on_the_results": {"notes": ["Spin–orbit coupling is added to the collinear state by second variation. In r²SCAN the spin moments within atomic spheres are Ti1 −0.14, Ti2 −0.15, Ti3 −0.37, V 1.79 μB. The magnetic atoms are taken to be those of V.", "The easiest direction is c. Spins along a cost 0.0191 meV per magnetic atom more, and along b, the hardest, 0.0337. The barrier between the first two is K = 0.0349 MJ/m³, to within about 0.0120 from the k-points and how they are summed.", "In meV per magnetic atom, the energy along a less that along c is made of +0.0127 from spin–orbit coupling in second variation with smearing, +0.0013 from removing the smearing and +0.0051 from the dipolar fields between the atoms (without a sample's shape). Half the change in each element's spin–orbit energy is Ti +0.0140, V −0.0015, N +0.0000. That splits what two elements cause together equally between them, and would add up to the first part if second order were exact.", "Orbital moments are means over a site's atoms, projected on orthogonalised (Löwdin) atomic orbitals, in second variation, and positive where parallel to the atom's spin.", "The anisotropy field 2|K|/M would be 0.62 T and the hardness 1.48, but no field, magnetic hardness or energy product is given as a value where μ₀M is under 0.2 T.", "The dipolar part is summed over the spin density of the run without spin–orbit coupling. It leaves out each atom's field on itself, taking an atom to be all the points that lie nearest to it. With touching spheres as the atoms, it would be +0.0066 meV per magnetic atom, in place of +0.0051.", "In its projected form, r²SCAN sees the spin density only along the direction that is being tested, so a tilt of the spins away from that direction has no exchange field. Symmetry lets the spins cant when they lie along some of these directions. The projected form leaves out the energy of that canting, which can exceed the whole anisotropy, and reverse its sign.", "The finest k-mesh has 2,304 points. The directions' energies are summed on it by tetrahedra, which have no smearing but converge more slowly with the k-mesh. The density, the spin and orbital moments and the elements' shares have a Gaussian smearing of 0.1 eV. The PAW data and the cutoff, of 561 eV, are the defaults of the DFT code."]}, "run_times": {"this_property": ["r²SCAN single point (12 atoms, 288 k-points, spin-polarised): 44 s on 8 vCPUs (Intel Xeon).", "NumPy and SciPy, dipolar sum over the spin density: 5 s on 8 vCPUs (Intel Xeon).", "r²SCAN single point with force-theorem magnetic anisotropy, continued from the converged state (12 atoms, 288 k-points, 2,304-point k-mesh for the non-self-consistent bands, spin-polarised): 6.3 min on 8 vCPUs (Intel Xeon).", "Together these used 57 vCPU-minutes."]}}